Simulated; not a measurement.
{"what": "The passage of one Se atom through graphene with a six-atom hole (one ring) whose 6 rim atoms are replaced by O.", "series": ["Non-metal atoms through graphene with a six-atom hole (one ring) whose 6 rim atoms are replaced by O (the atom changes)", "Se atoms through openings in graphene (the opening changes)"], "method": "Plane-wave PAW DFT in VASP 6.6.1, with Gaussian smearing of 0.05 eV, and a correction of the energy for the cell's dipole. Structures, and every value that names no other method, are from r²SCAN+rVV10 on a shifted 2×2 k-mesh, at its own lattice constant. Structures, paths and vibrations are on quicker settings (450 eV, coarser grids and softer datasets), and the values under energies are single points at 500 eV. At each minimum and top the next lower total moment was tried too. So was the next higher, if the free guest and the empty sheet have that much, if moments were opposed, or if the gap for turning a spin was under 1.2 eV. Where a low-lying state had two or more unpaired electrons on separate atoms, one start with those opposed was tried as well. The values of HSE06+D3(BJ), rev-vdW-DF2, RPBE+D3(0) are single points at those structures, from r²SCAN+rVV10's lowest spin state and any of another total within 0.4 eV, and not their own minima or saddles. D3 is added by the library dftd3, with no three-body term. Each value under energies includes the change that r²SCAN+rVV10 gave on a shifted 4×4 k-mesh. The periodic cell is neutral, with one guest, and the sheet free-standing, with no substrate or field. Spin is collinear, with no spin–orbit coupling. Energies are static, with no zero-point or thermal terms, except where they say so.", "search": "The learned potential PET-MAD-S 1.6 proposed the structures: it dropped the atom on up to ten spots of each face (or of one, where they're alike) and put it at 16 random places in the sheet, all within 3.4 Å of the defect's middle, and relaxed 2 ways through, of which 2 had their minima relaxed in DFT. The minima and tops given here were then relaxed in r²SCAN+rVV10, with every atom free and the cell fixed, by our own optimiser. A hop's images were roughly relaxed across it, each with a spring to its proposed place, and its saddle was then converged with no spring. A saddle's order was tested only in the guest's own vibrations. The atom was also dropped into the widest channel in r²SCAN+rVV10 itself, and straight over the potential's best landing if that lay within the sheet and no other drop had reached it. The potential disfavours an unbonded atom, so DFT also tried it in the widest straight channel, which promised no lower way. The path is the lowest over all those hops, which may be joined through copies by symmetry. Hops that looked far lower than the highest weren't climbed. No path was tried on which the atom stays behind in place of one of the sheet's, or carries one away, so a lower route may exist.", "lab_check": "This kind missed its only measured barrier: r²SCAN+rVV10 gives 4.2 eV for H through flat graphene, four times the 1.0 eV that one lab infers for it (Sun et al., arXiv:1912.09220), perhaps of another process. H's binding to graphene is within 3% of a value inferred from its lifetime on graphite, and Si's bond in graphene's vacancy within 4% of its imaged length. Six of seven observed sites or moments are right. The exception is H on h-BN, which is seen on B in a thin film, and here rests unbonded. Nothing is checked for the chalcogenides, or for a barrier at a defect.", "known_errors": "The search can miss a lower path or minimum. Two random cases that were searched again, harder and from another seed, gave the same within 1 meV, which is too few to say how often. The cell's size is still untested for atoms. The other functionals are at the main one's lattice constant, so part of their spread is strain. In graphene and h-BN, RPBE gains about 0.8 eV for each Å by which the sheet's bonds lengthen in all, which can be most of a low barrier, and rev-vdW-DF2 a third of that. ", "definitions": "A minimum counts if the guest has pulled none of the sheet's atoms from its place and lies within 4.2 Å of the defect's axis, or else only where no other was found. A landing is the lowest such one that an atom dropped from that side relaxed into, which can lie within the sheet, or any lower one on the paths at over 0.5 Å from the middle on that side, if the way from there has the same top. A barrier is the path's top over that landing, so it leaves out the energy to get away again afterwards. The binding energy is the free atom's and the empty sheet's, less that of the deepest minimum that counts, which needn't lie on the path. A height is over the sheet's middle plane, as that lies about the atom. ", "empty_sheet": {"cell": "C60O6", "lattice_constant_A": 2.456, "faces_are_alike": true, "widest_straight_channel_radius_to_the_nuclei_A": 2.82, "buckling_A": 0.0, "cell_moment_muB": 0, "about": "It was relaxed from the lowest form that an earlier search, in our DFT code, had found from starts near the plain cut. One whose atoms have hopped to other sites could be lower.", "largest_move_as_the_opening_relaxed_A": 0.04}, "free_atom_moment_muB": {"r²SCAN+rVV10": 2.0, "HSE06+D3(BJ)": 2.0, "rev-vdW-DF2": 2.0, "RPBE+D3(0)": 2.0}, "outcome": "In r²SCAN+rVV10 the top lies 0.1 eV over the free atom, so a landed atom leaves the sheet more easily than it passes, unless leaving has as high a barrier, which wasn't calculated. In r²SCAN+rVV10 the cell's moment is 0 μB at the upper landing and 2 at the top, so the barrier assumes that the spin changes freely on the way.", "energies": {"barrier_from_above_eV": {"r²SCAN+rVV10": 1.34, "HSE06+D3(BJ)": 1.34, "rev-vdW-DF2": 1.5, "RPBE+D3(0)": 1.51}, "binding_energy_eV": {"r²SCAN+rVV10": 1.2, "HSE06+D3(BJ)": 1.16, "rev-vdW-DF2": 1.36, "RPBE+D3(0)": 1.07}, "top_over_the_free_atom_eV": {"r²SCAN+rVV10": 0.15, "HSE06+D3(BJ)": 0.18, "rev-vdW-DF2": 0.15, "RPBE+D3(0)": 0.44}, "deepest_minimum_over_an_adatom_on_the_perfect_sheet_eV": {"r²SCAN+rVV10": -1.0, "HSE06+D3(BJ)": -0.94, "rev-vdW-DF2": -1.11, "RPBE+D3(0)": -0.84}, "top_over_an_adatom_on_the_perfect_sheet_eV": {"r²SCAN+rVV10": 0.35, "HSE06+D3(BJ)": 0.4, "rev-vdW-DF2": 0.39, "RPBE+D3(0)": 0.67}}, "agreement": {"barrier_from_above": "The 4 functionals span 0.17 eV (13% of r²SCAN+rVV10's value), and agree on the sign.", "binding_energy": "The 4 functionals span 0.29 eV (24% of r²SCAN+rVV10's value), and agree on the sign.", "top_over_the_free_atom": "The 4 functionals span 0.29 eV (193% of r²SCAN+rVV10's value), and agree on the sign.", "note": "At the top the sheet's bonds are 0.27 Å shorter in all than at the landing. By a fit across our cases, that alone raises RPBE+D3(0)'s value by about 0.2 eV, as the sheet isn't at its own lattice constant, so the spread here isn't that of the fully relaxed methods."}, "the_guest's_vibrations_per_cm": {"about": "Harmonic, and negative where imaginary. The sheet is held still, so the top's lowest, which is taken as the one along the path, can be real. Those under about 100, or 200 for H, are within the noise.", "at_the_landing_from_above": [115, 116, 227], "at_the_top": [-39, 109, 110]}, "what_zero_point_energy_would_add_to_the_barrier_eV": -0.01, "rates": {"about": "Passages a second of an atom at the upper landing, by harmonic transition-state theory with no tunnelling: the prefactor times exp(−barrier/kT). The prefactor has only the guest's own vibrations and zero-point energy, with the sheet held still and soft or imaginary modes taken as at least 50 cm⁻¹, so it's rough, by a factor of ten or more. It leaves out getting away on the far side, and the atom's leaving, pairing or etching the sheet by easier ways.", "at_25_C": {"log10_of_the_prefactor_per_s": 12.9, "log10_of_the_rate_per_s": {"r²SCAN+rVV10": -9.7, "HSE06+D3(BJ)": -9.7, "rev-vdW-DF2": -12.5, "RPBE+D3(0)": -12.6}, "spread_in_decades": 2.9}, "at_400_C": {"log10_of_the_prefactor_per_s": 12.9, "log10_of_the_rate_per_s": {"r²SCAN+rVV10": 2.9, "HSE06+D3(BJ)": 2.9, "rev-vdW-DF2": 1.7, "RPBE+D3(0)": 1.6}, "spread_in_decades": 1.3}}, "landing_from_above": {"height_A": 2.11, "nearest_neighbours_A": {"C": [2.05, 2.05]}, "moment_in_the_guest's_paw_sphere_muB": 0.0, "guest_bader_charge_e": -0.05, "largest_move_of_a_sheet_atom_A": 0.32, "cell_moment_muB": 0}, "top_of_the_path": {"height_A": 0.0, "nearest_neighbours_A": {"O": [2.85, 2.85, 2.85, 2.85, 2.85, 2.85]}, "moment_in_the_guest's_paw_sphere_muB": 1.14, "guest_bader_charge_e": 0.0, "largest_move_of_a_sheet_atom_A": 0.02, "cell_moment_muB": {"r²SCAN+rVV10": 2.0, "HSE06+D3(BJ)": 2.0, "rev-vdW-DF2": 2.0, "RPBE+D3(0)": 2.0}, "energy_of_deforming_the_sheet_alone_eV": 0.02}, "held_in_the_widest_channel": {"about": "In r²SCAN+rVV10 on the quicker settings, with the atom held at the height at which that is narrowest, and all else roughly relaxed on a spring. It needn't be a minimum or a saddle.", "over_the_free_atom_eV": 0.14}, "path": {"about": "From above to below, in r²SCAN+rVV10 on the quicker settings and the coarser mesh. Energies count from the landing from above, and the images' include the smearing's entropy. Images are only roughly relaxed, on springs, and can lie a few per cent over a saddle. Of two humps in a hop that mirror each other only one was climbed.", "steps": [{"minimum_eV": 0.0, "height_A": 2.11, "nearest_neighbours_A": {"C": [2.05, 2.05]}}, {"hop": "climbed", "top_eV": 1.33, "images_height_A": [2.11, 2.13, 2.24, 2.71, 2.96, 2.84, 2.64, 2.37, 2.07, 1.55, 1.03, 0.49, 0.0, -0.6, -1.14, -1.68, -2.22], "images_eV": [0.0, 0.23, 0.84, 1.01, 1.0, 0.99, 0.98, 0.96, 0.96, 1.05, 1.14, 1.26, 1.33, 1.24, 1.12, 1.03, 0.96], "images_cell_moment_muB": [0.0, 0.0, 0.0, 2.0, 2.0, 2.0, 2.0, 2.0, 2.0, 2.0, 2.0, 2.0, 2.0, 2.0, 2.0, 2.0, 2.0], "its_dips_relaxed": [{"minimum_eV": 0.96, "height_A": 2.21, "nearest_neighbours_A": {"O": [3.42, 3.44, 3.55, 3.63]}}]}, {"minimum_eV": 0.96, "height_A": -2.22, "nearest_neighbours_A": {"O": [3.5, 3.52, 3.55, 3.63, 3.67, 3.72]}}, {"hop": "climbed", "top_eV": 0.99, "images_height_A": [-2.22, -2.38, -2.58, -2.82, -3.0, -2.85, -3.21, -3.04, -2.37, -2.18, -2.11], "images_eV": [0.96, 0.96, 0.98, 1.0, 1.0, 0.99, 0.98, 0.95, 0.8, 0.22, 0.0], "images_cell_moment_muB": [2.0, 2.0, 2.0, 2.0, 2.0, 2.0, 2.0, 2.0, 0.0, 0.0, 0.0]}, {"minimum_eV": 0.0, "height_A": -2.11, "nearest_neighbours_A": {"C": [2.05, 2.05]}}], "crosses_this_far_from_the_axis_A": 0.0, "higher_paths_tops_eV": [1.65]}, "structures": {"about": "Cartesian positions in Å, from r²SCAN+rVV10, of the guest and then of 24 of the sheet's atoms about its way.", "cell": [[14.737, 0.0, 0.0], [-7.368, 12.762, 0.0], [0.0, 0.0, 14.0]], "empty": ["C -1.21 3.51 0.00", "O 0.00 2.82 0.00", "C 2.43 -2.81 0.00", "O 2.45 -1.41 0.00", "O 2.45 1.41 0.00", "C 3.65 0.70 0.00", "C 1.21 3.51 0.00", "C 2.43 2.81 0.00", "C 1.23 4.94 0.00", "C 3.65 -0.70 0.00", "C -3.66 -3.53 0.00", "C -4.89 -1.40 0.00", "C -4.89 1.40 0.00", "C -3.65 0.70 0.00", "C -1.23 -4.94 0.00", "C -2.43 -2.81 0.00", "C -1.21 -3.51 0.00", "C -3.65 -0.70 0.00", "O -2.45 -1.41 0.00", "O -2.45 1.41 0.00", "C -3.66 3.53 0.00", "C -2.43 2.81 0.00", "O 0.00 -2.82 0.00", "C 1.21 -3.51 0.00"], "landing_from_above": ["Se -3.45 0.00 2.22", "C -1.21 3.51 -0.02", "O 0.00 2.83 -0.04", "C 2.43 -2.80 -0.03", "O 2.45 -1.41 -0.04", "O 2.45 1.41 -0.04", "C 3.65 0.71 -0.04", "C 1.21 3.51 -0.03", "C 2.43 2.80 -0.03", "C 1.23 4.93 -0.02", "C 3.65 -0.70 -0.04", "C -3.66 -3.54 0.03", "C -4.91 -1.43 0.10", "C -4.91 1.43 0.10", "C -3.61 0.75 0.32", "C -1.23 -4.94 -0.01", "C -2.43 -2.81 -0.01", "C -1.21 -3.51 -0.02", "C -3.61 -0.75 0.31", "O -2.46 -1.43 -0.13", "O -2.46 1.43 -0.13", "C -3.66 3.54 0.03", "C -2.43 2.81 -0.01", "O 0.00 -2.83 -0.05", "C 1.21 -3.51 -0.03"], "top_of_the_path": ["Se 0.00 0.00 0.00", "C -1.22 3.52 0.00", "O 0.00 2.85 0.00", "C 2.44 -2.81 0.00", "O 2.46 -1.42 0.00", "O 2.46 1.42 0.00", "C 3.66 0.70 0.00", "C 1.22 3.52 0.00", "C 2.44 2.81 0.00", "C 1.23 4.94 0.00", "C 3.66 -0.70 0.00", "C -3.66 -3.54 0.00", "C -4.90 -1.40 0.00", "C -4.90 1.40 0.00", "C -3.66 0.70 0.00", "C -1.23 -4.94 0.00", "C -2.44 -2.81 0.00", "C -1.22 -3.52 0.00", "C -3.66 -0.70 0.00", "O -2.46 -1.42 0.00", "O -2.46 1.42 0.00", "C -3.66 3.54 0.00", "C -2.44 2.81 0.00", "O 0.00 -2.85 0.00", "C 1.22 -3.52 0.00"]}, "run_times": ["r²SCAN+rVV10 relaxations of the perfect sheet's unit in VASP, at eight lattice constants (2 atoms): 292 s on 8 vCPUs (AMD EPYC).", "r²SCAN+rVV10 relaxation in VASP, with any trials of other spin states, 10 runs (66 to 67 atoms): 544 to 9,583 s each on 16 vCPUs (AMD EPYC).", "a search for resting places and paths, by the learned potential PET-MAD-S 1.6 (67 atoms): 375 s on 8 vCPUs (Intel Xeon).", "r²SCAN+rVV10 relaxation of one image across its path, in VASP, 43 runs (67 atoms): 695 to 8,325 s each on 16 vCPUs (AMD EPYC, Intel Xeon).", "r²SCAN+rVV10 search for the lowest crossing of two spin states, in VASP, 6 runs (67 atoms): 2,200 to 11,303 s each on 16 vCPUs (AMD EPYC).", "r²SCAN+rVV10 search for a saddle in VASP, with the guest's vibrations and any trials of other spin states there, 4 runs (67 atoms): 1,504 to 12,347 s each on 16 vCPUs (AMD EPYC, Intel Xeon).", "r²SCAN+rVV10 search for a saddle in VASP, which didn't settle (67 atoms): 19,151 s on 16 vCPUs (Intel Xeon).", "single points in VASP, with any trials of other spin states, by r²SCAN+rVV10, rev-vdW-DF2, RPBE+D3(0), 3 runs (66 to 67 atoms): 2,959 to 7,861 s each on 16 vCPUs (AMD EPYC).", "single points in VASP, with any trials of other spin states, by r²SCAN+rVV10, HSE06+D3(BJ), 3 runs (66 to 67 atoms): 1,606 to 7,567 s each on 32 vCPUs (AMD EPYC).", "single points in VASP, with any trials of other spin states, by r²SCAN+rVV10 (66 atoms): 449 s on 16 vCPUs (AMD EPYC).", "the guest's vibrations by finite differences, in r²SCAN+rVV10, in VASP (67 atoms): 693 s on 16 vCPUs (Intel Xeon).", "single points in VASP, with any trials of other spin states, by r²SCAN+rVV10, rev-vdW-DF2, RPBE+D3(0) (1 atoms): 511 s on 8 vCPUs (AMD EPYC).", "single points in VASP, with any trials of other spin states, by r²SCAN+rVV10, HSE06+D3(BJ) (1 atoms): 389 s on 8 vCPUs (AMD EPYC).", "single points in VASP, with any trials of other spin states, by r²SCAN+rVV10 (1 atoms): 141 s on 8 vCPUs (AMD EPYC)."]}